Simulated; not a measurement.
{"formula": "Pt6GaBi", "space_group": "P4/mmm", "property": "relaxed structure and formation energy", "method": {"name": "r²SCAN", "program": "dft", "known_error": "On alloys and other crystals with few anions or none in our tests, it missed measured formation enthalpies by 0.05 eV per atom and volumes by 1.5% on average. Its competing phases and elements may have used any of our builds. Put on one zero, their energies agreed within 0.13 meV per atom in nine of ten, but about one magnetic run in fifty ended in another state."}, "notes": ["A learned potential took the relaxation's first steps, and DFT finished it. No distortion of lower symmetry was looked for, except any that an order of spins or orbitals brings, so the crystal may be unstable against one.", "The values with spin–orbit coupling rest on a further run, with no atom moved. All the others leave it out. In our tests on four compounds of Pb, formation energies lay 0.12 eV per atom below measured enthalpies on average without the coupling, and 0.03 below with it.", "The hull is built from a list of measured and predicted phases of these elements, in the same method. Most of those were relaxed by a learned potential and then loosely by DFT, which in a few left the potential's cell as it was.", "In our tests the cohesive energies of 22 transition metals missed by 0.4 eV per atom on average, and a compound carries its elements' errors in proportion.", "Without spin–orbit coupling, which lowers free atoms of Tl, Pb, Bi and Po, the cohesive energy is too high.", "The states at the Fermi level are averaged over about 0.1 eV.", "A label such as Pt1 counts that element's sites, in the structure's order.", "The formation energy is relative to fcc Pt, α-Ga and rhombohedral Bi.", "Our list of phases has no other structure of this formula, so none was compared."], "structure": {"cell": {"a": 4.036, "c": 7.998}, "sites": [["Pt", "1a", 0, 0, 0], ["Pt", "1b", 0, 0, 0.5], ["Pt", "4i", 0, 0.5, 0.2313], ["Ga", "1c", 0.5, 0.5, 0], ["Bi", "1d", 0.5, 0.5, 0.5]], "relaxed_in": "r²SCAN", "before_relaxation": {"source": "a calculated one from the Alexandria database", "space_group": "P4/mmm", "cell": {"a": 4.08, "c": 8.043}, "sites": [["Pt", "1a", 0, 0, 0], ["Pt", "1b", 0, 0, 0.5], ["Pt", "4i", 0, 0.5, 0.2312], ["Ga", "1c", 0.5, 0.5, 0], ["Bi", "1d", 0.5, 0.5, 0.5]]}}, "values": {"formation_energy_eV_per_atom": -0.237, "energy_above_hull_meV_per_atom": 72, "cohesive_energy_eV_per_atom": 5.14, "band_gap_eV": 0.0, "states_at_fermi_level_per_eV_per_atom": 0.48, "unenhanced_sommerfeld_coefficient_mJ_per_K2_per_mol_of_atoms": 1.14, "density_g_per_cm3": 18.47, "volume_Å3_per_atom": 16.28, "magnetic_order": "none", "formation_energy_with_spin_orbit_eV_per_atom": -0.167, "band_gap_with_spin_orbit_eV": 0.0, "states_at_fermi_level_with_spin_orbit_per_eV_per_atom": 0.52, "dimensions_of_bonding": 3, "is_polar": false, "nearest_neighbours_Å": {"Pt–Ga": 2.74, "Pt–Pt": 2.74, "Pt–Bi": 2.85}, "neighbours": {"Pt1": "8 Pt at 2.74 Å and 4 Ga at 2.85 Å [cuboctahedron]", "Pt2": "4 Bi at 2.85 Å and 8 Pt at 2.95 Å [cuboctahedron]", "Pt3": "8 Pt (2 at 2.74, 4 at 2.85 and 2 at 2.95 Å), 2 Ga at 2.74 Å and 2 Bi at 2.95 Å [cuboctahedron]", "Ga": "12 Pt (8 at 2.74 and 4 at 2.85 Å) [cuboctahedron]", "Bi": "12 Pt (4 at 2.85 and 8 at 2.95 Å) [cuboctahedron]"}, "shortest_distances_of_other_pairs_Å": {"Ga–Bi": 4.0}, "lowest_mixture_of_other_formulas": [{"formula": "Pt3Ga", "space_group": "P4/mbm", "share_of_atoms": 0.5, "formation_energy_eV_per_atom": -0.48, "structure_is_from": "the Materials Project"}, {"formula": "PtBi", "space_group": "P6_3/mmc", "share_of_atoms": 0.25, "formation_energy_eV_per_atom": -0.277, "structure_is_from": "the Materials Project"}, {"formula": "Pt", "share_of_atoms": 0.25}], "energy_above_that_mixture_meV_per_atom": 72}, "notes_on_the_results": {"notes": ["No lower state came from starting with parallel spins."]}, "run_times": {"relaxation_and_ground_state": ["The learned potential PET-MAD, first guess at the structure, which DFT may not use (8 atoms): 16 s on 4 vCPUs (AMD EPYC).", "r²SCAN single point, 5 runs (8 atoms): from 9 s (216 k-points, light settings) to 19 s (648 k-points) on 4 vCPUs (Intel Xeon), summing to 71 s.", "r²SCAN relaxation (8 atoms, 294 k-points, 5 steps): 20 s on 4 vCPUs (Intel Xeon).", "r²SCAN single point with band energies (8 atoms, 384 k-points, bands at 160 k-points): 36 s on 4 vCPUs (Intel Xeon).", "r²SCAN single point with density of states (8 atoms, 144 k-points, 1,152-point k-mesh for the density of states): 14 s on 4 vCPUs (AMD EPYC).", "r²SCAN+SOC single point with density of states (8 atoms, 144 k-points, 1,152-point k-mesh for the density of states): 11 s on 16 vCPUs (AMD EPYC).", "Together these used 13 vCPU-minutes."]}}